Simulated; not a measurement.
{"formula": "Mn6O5F7", "space_group": "P1", "property": "magnetic ground state among collinear orders", "method": {"name": "r²SCAN+U (U = 1.7 eV on Mn)", "program": "dft", "known_error": "On oxides and halides with a U in our tests, it told rightly whether a magnet has a net moment or is an antiferromagnet in 158 of 184, missed measured ordered moments by 0.3 μB on average, and gave an order to 10 of 11 that really have none. Its competing phases and elements may have used any of our builds. Put on one zero, their energies agreed within 0.13 meV per atom in nine of ten, but about one magnetic run in fifty ended in another state."}, "notes": ["The moments are spins alone, and a site's is that within a sphere whose radius is about 0.4 of its atom's shortest bond.", "A label such as Mn1 counts that element's sites, in the structure's order.", "In our tests on five chlorides and bromides, the gap in r²SCAN with a U was up to 1.5 eV too narrow. We have tested no fluoride, whose gap may be several eV too narrow."], "caution": "Some of these results are doubtful; see the notes after them.", "structure": {"cell": {"a": 4.689, "b": 5.671, "c": 7.699, "alpha": 86.88, "beta": 88.57, "gamma": 85.44}, "sites": [["Mn", "1a", 0, 0, 0], ["Mn", "1a", 0.0078, 0.3682, 0.6785], ["Mn", "1a", 0.4431, 0.5147, 0.9956], ["Mn", "1a", 0.4818, 0.8445, 0.672], ["Mn", "1a", 0.5236, 0.1836, 0.3335], ["Mn", "1a", 0.9776, 0.6975, 0.3316], ["O", "1a", 0.1805, 0.7157, 0.1063], ["O", "1a", 0.1943, 0.0629, 0.7746], ["O", "1a", 0.2794, 0.5538, 0.7754], ["O", "1a", 0.7895, 0.6531, 0.5642], ["O", "1a", 0.8061, 0.9785, 0.2262], ["F", "1a", 0.1967, 0.4054, 0.4208], ["F", "1a", 0.2823, 0.2145, 0.1124], ["F", "1a", 0.304, 0.9021, 0.4458], ["F", "1a", 0.6717, 0.4889, 0.2112], ["F", "1a", 0.6838, 0.8082, 0.8918], ["F", "1a", 0.7161, 0.1697, 0.5736], ["F", "1a", 0.7622, 0.3, 0.9145]], "relaxed_in": "r²SCAN+U (U = 1.7 eV on Mn)", "starting_structure": "a calculated one from the Materials Project"}, "values": {"magnetic_order": "ferromagnetic", "kind_of_order_is_decided_in_this_method": true, "net_moment_μB_per_formula_unit": 25.0, "magnetisation_T": 1.43, "site_moments_μB": {"Mn1": 3.55, "Mn2": 3.52, "Mn3": 3.35, "Mn4": 3.47, "Mn5": 3.81, "Mn6": 3.5, "O1": -0.07, "O2": -0.08, "O3": -0.05, "O4": -0.09, "O5": -0.12, "F1": 0.05, "F2": 0.1, "F3": 0.06, "F4": 0.06, "F5": 0.07, "F6": 0.04, "F7": 0.05}, "list_of_orders": [{"order": "parallel spins", "energy_meV_per_magnetic_atom": 0}, {"order": "spins opposed in none of the Mn1–Mn6 pairs at 3.00 Å, none of the Mn3–Mn4 pairs at 3.04 Å, none of the Mn3–Mn5 pairs at 3.14 Å, all of the Mn4–Mn5 pairs at 3.16 Å, none of the Mn3–Mn6 pairs at 3.49 Å, none of the Mn2–Mn4 pairs at 3.57 Å and none of the Mn5–Mn6 pairs at 3.72 Å", "energy_meV_per_magnetic_atom": 11.4}, {"order": "spins opposed in none of the Mn1–Mn6 pairs at 3.00 Å, none of the Mn3–Mn4 pairs at 3.04 Å, all of the Mn3–Mn5 pairs at 3.14 Å, none of the Mn4–Mn5 pairs at 3.16 Å, none of the Mn3–Mn6 pairs at 3.49 Å, all of the Mn2–Mn4 pairs at 3.57 Å and all of the Mn5–Mn6 pairs at 3.72 Å", "energy_meV_per_magnetic_atom": 13.9}, {"order": "spins opposed in all of the Mn1–Mn6 pairs at 3.00 Å, none of the Mn3–Mn4 pairs at 3.04 Å, none of the Mn3–Mn5 pairs at 3.14 Å, none of the Mn4–Mn5 pairs at 3.16 Å, all of the Mn3–Mn6 pairs at 3.49 Å, none of the Mn2–Mn4 pairs at 3.57 Å and all of the Mn5–Mn6 pairs at 3.72 Å", "energy_meV_per_magnetic_atom": 25}]}, "ground_state": {"method": "r²SCAN+U", "program": "dft", "energy_above_hull_meV_per_atom": 55}, "notes_on_the_results": {"notes": ["By their coarse meshes of k-points, the list's energies can be several meV off.", "Another structure of this formula, one from the Materials Project in space group C2, lies 18 meV per atom below the crystal.", "This is the lowest state found from 47 collinear starts. The list's distances and energies, per Mn, are from rougher runs with fewer k-points, on the structure relaxed from parallel spins. With the two compared states relaxed and with the full k-points, the best other state of short period (spins opposed in all of the Mn1–Mn6 pairs at 3.00 Å, none of Mn3–Mn4 at 3.04 Å, none of Mn3–Mn5 at 3.14 Å, none of Mn4–Mn5 at 3.16 Å, all of Mn3–Mn6 at 3.49 Å, none of Mn2–Mn4 at 3.57 Å and all of Mn5–Mn6 at 3.72 Å) lies 13.6 meV per Mn higher. An order that turns over less often, as with two layers up and two down, or unevenly, as with one spin in four, lies closer to parallel spins, at +11.4 meV per Mn in the rougher runs, but isn't counted as the best other state. The list leaves out further states, from +14.9 up.", "The electrons with a U may settle in several states, and this is the lowest that a search found in this cell."]}}